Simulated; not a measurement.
{"formula": "Sr2MgGa2", "space_group": "P4/mbm", "property": "plasma frequency and Fermi velocity", "method": {"name": "r²SCAN", "program": "The DFT code and BoltzTraP2 26.3.1", "known_error": "In our tests on 28 metals, its plasma frequencies missed the measured ones by 13% in the median and were mostly too high, most of all in the magnets Fe and FeSn, at 1.7 and 2.6 times the measured."}, "notes": ["Those differ slightly, which adds to the error of any difference between the runs, and can by itself fail a check.", "BoltzTraP2 interpolated the bands from 484 irreducible k-points. The sums over the Fermi surface are at 300 K, without spin–orbit coupling. The plasma frequency is Drude's, unscreened. All electrons are taken to have one mean free path λ, which isn't calculated. Correlations that make electrons heavier are left out.", "These are the figures of the magnetic order that is given, and can change much with that order."], "structure": {"cell": {"a": 7.786, "c": 4.857}, "sites": [["Sr", "4g", 0.1781, 0.6781, 0], ["Mg", "2b", 0, 0, 0.5], ["Ga", "4h", 0.3829, 0.8829, 0.5]], "relaxed_in": "r²SCAN", "starting_structure": "a calculated one from the Alexandria database"}, "values": {"plasma_frequency_eV": 3.69, "rms_fermi_velocity_1e5_m_per_s": 4.64, "resistivity_times_mean_free_path_1e-16_ohm_m2": 18.0, "lowest_plasma_frequency_eV": 3.06, "highest_plasma_frequency_eV": 3.96, "resistivity_times_mean_free_path_along_best_axis_1e-16_ohm_m2": 16.6, "resistivity_times_mean_free_path_along_worst_axis_1e-16_ohm_m2": 21.8, "spin_polarisation_of_current_percent": 5}, "ground_state": {"method": "r²SCAN", "program": "dft", "energy_above_hull_meV_per_atom": null, "magnetic_order": "ferrimagnetic", "kind_of_order_is_decided_in_this_method": false}, "notes_on_the_results": {"notes": ["The plasma frequency is 3.96 eV in the ab plane and 3.06 along c, with a root mean square of 3.69.", "The resistivity times λ is 16.6 × 10⁻¹⁶ Ω m² in the ab plane and 21.8 along c, with a harmonic mean of 18.0.", "The mean plasma frequency is 2.67 eV for the majority spin and 2.54 eV for the minority spin, which add in squares. In these sums the two spins have 0.42 and 0.29 states per eV and atom, with root-mean-square velocities of 4.38 and 4.98 × 10⁵ m/s. With one relaxation time, the current's spin polarisation is 5%, in favour of the majority spin.", "The remaining notes are on the crystal's structure and ground state.", "The magnetic order is undecided, since the lowest states are too close to rank with confidence. The spin density's absolute value adds up to 0.64 μB per formula unit, and the moments within atomic spheres, without their signs, to 0.09. Before it's relaxed, this state lies 4.9 meV per atom below the one without spin, and 5.4 on a finer k-mesh. DFT often gives a metal weak moments that the real one lacks, so this one's may not be real.", "The energy above the hull has no value, since the competing phases weren't searched for spins that no one atom holds, which could lower them too. The crystal's state without spin lies at least 112 meV per atom above the hull, by our list of measured and predicted phases in the same method, and perhaps much more. Another structure of this formula, one from Alexandria in space group C2/m, lies 71 meV per atom below the crystal's state without spin."]}, "run_times": {"this_property": ["r²SCAN single point with band energies, 5 runs (10 atoms, 300 k-points, spin-polarised): from 79 s (bands at 36 k-points) to 2.6 min (bands at 320 k-points) on 4 vCPUs (Intel Xeon), summing to 9.8 min.", "r²SCAN single point with band energies (10 atoms, 300 k-points, bands at 484 k-points, spin-polarised): 1.9 min on 16 vCPUs (Intel Xeon).", "BoltzTraP2, band interpolation and Boltzmann transport, 4 runs (10 atoms): from 6 s (17 bands, 80 irreducible k-points) to 10 s (17 bands, 484 irreducible k-points) on 4 vCPUs, summing to 31 s.", "r²SCAN single point with band energies (10 atoms, 300 k-points, bands at 80 k-points, spin-polarised): 5.4 min on 4 vCPUs (Intel Xeon).", "r²SCAN single point with band energies (10 atoms, 300 k-points, bands at 80 k-points, spin-polarised): 4.0 min on 16 vCPUs (Intel Xeon).", "Together these used 2.6 vCPU-hours."]}}